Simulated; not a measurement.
{"material": "LaAlO₃/La₀.₅Y₀.₅AlO₃ on LaAlO₃(001)", "family": "junctions of perovskite oxides", "design": {"substrate": "LaAlO3", "face": "001", "first": "LaAlO3", "second": "La0.5Y0.5AlO3"}, "junction": "LaAlO₃/La₀.₅Y₀.₅AlO₃ on LaAlO₃(001)", "structure": "perovskite", "substrate": "LaAlO₃", "face": "(001)", "method": {"program": "dft", "version": "0.2.0 for most permittivities and relaxations of superlattices", "settings": "PAW at 520 eV. Each layer is relaxed in r²SCAN as a strained bulk crystal. Its band edges are those of a dielectric-dependent hybrid, which is PBE0 with its share of exact exchange set once to the inverse of the layer's electronic permittivity in r²SCAN. r²SCAN adds the shifts from a finer k-mesh and from spin–orbit coupling. The potentials at the atoms of an r²SCAN superlattice line up the two layers, whose middles are held while the interfaces relax, and the barriers are the mean of its two interfaces'."}, "check_against_measurements": {"summary": "The barrier for holes was compared with five measured junctions (Schafranek et al., 2011; Treske et al., 2015; Baniecki et al., 2017; Kim et al., 2019; Hoffmann et al., 2026), which are too few for a verdict. Two of the five are photoemission values that their authors think 0.3 and 0.4 eV too small, and two more junctions were left out since laboratories disagree. Its mean error was 0.58 eV in a value, more than the measured values' mean size of 0.34 eV, and 0.43 eV in a change between two junctions, which beats predicting no change (0.73 eV) only through one of the five. Two barriers calculated as 1.1 eV were measured as 0.16 and 0.30 eV, and one calculated as −0.54 eV as 0.15 eV. HSE06, which hadn't been chosen beforehand, did better on the same five, with 0.37 eV in a value and 0.16 eV in a change. The barrier for electrons did worse than predicting no change, with a mean error of 1.2 eV on six junctions, whose values were derived from valence offsets and gaps, or from tunnelling fits that their authors call underestimates (Kim et al., 2017 and 2019; Cho et al., 2021). Alloys and the gaps are unchecked.", "properties": {"barrier for holes": {"bar": "missed, with too few cases, an error in a change of 0.43 eV, against a bar of 0.35 and 0.73 for predicting no change, and an error in a value of 0.58 eV, against a bar of 0.17", "least_change_taken_as_resolved": "0.75 eV"}}, "failed": {"barrier for electrons": "an error in a change of 0.83 eV, against a bar of 0.13 and 0.27 for predicting no change"}}, "warnings": "An alloy is one small ordered cell, the interfaces are undoped, and the atoms don't vibrate. Whether a layer could be grown, or would relax its strain, separate or take another structure, is untested. Each bulk layer keeps a centre of inversion, so a ferroelectric is calculated unpolarised. The superlattice's free planes can polarise. In five junctions with a titanate, barring their moves in the plane changed the r²SCAN line-up by up to 0.05 eV. Relaxed in the DFT code's r²SCAN, eleven alloys' lattice constants lay from 0.1% below to 0.8% above the interpolated ones, so an alloy's strains can be out by that much. Two B cations in equal amounts are in rock-salt order, whose gap may be far from a random alloy's. The layers share an AO plane at one interface and a BO₂ plane at the other, and the barriers are the mean of the two. Those planes leave no charge even where the cations' valences differ, so any electron gas is left out.", "definitions": "The barrier for electrons is the second layer's conduction edge less the first's, and that for holes is the first's valence edge less the second's. Of the four methods, the last is the result, and the only one that the check against measurements speaks of. The substrate only sets the lattice in the plane. Strain is positive under tension, against a lattice that in an alloy is interpolated linearly between calculated ones.", "barriers_from_the_first_layer_into_the_second_eV": {"r²SCAN": {"electrons": 0.67, "holes": 0.008}, "HSE06": {"electrons": 0.762, "holes": 0.035}, "dielectric-dependent hybrid": {"electrons": 0.809, "holes": 0.128}, "that hybrid with spin–orbit coupling": {"electrons": 0.808, "holes": 0.127}}, "calculated_alignment": "straddling (type I)", "layers": [{"material": "LaAlO₃", "is_an_ordered_model_of_an_alloy": false, "strains_along_the_cell_vectors_in_the_plane_percent": [0.0, 0.0], "principal_strains_in_the_plane_percent": [-0.0, -0.0], "strain_along_the_growth_percent": -0.12, "mean_bonds_A": {"Al–O": 1.902}, "mean_B_O_B_angles_degrees": {"in the plane": 171.7, "across the plane": 168.6}, "electronic_permittivity_r2scan": 4.4, "share_of_exact_exchange": 0.227, "orbitals_of_the_edges_r2scan": {"valence": {"O 2p": 0.941, "La 5d": 0.051}, "conduction": {"O 2s": 0.064, "O 2p": 0.017, "La 5d": 0.891, "La 4f": 0.027}}, "gap_eV": {"r²SCAN": 4.238, "HSE06": 5.136, "dielectric-dependent hybrid": 5.679, "that hybrid with spin–orbit coupling": 5.68}, "structure_before_relaxing_A": {"symbols": ["O", "O", "O", "O", "O", "O", "O", "O", "O", "O", "O", "O", "Al", "Al", "Al", "Al", "La", "La", "La", "La"], "cell": [[5.363, 0.0, 0.0], [0.0, 5.363, 0.0], [0.0, 0.0, 7.584]], "positions": [[1.206675, 1.474825, -0.189611], [3.888175, 1.206675, 0.189611], [1.474825, 4.156325, -0.189611], [4.156325, 3.888175, 0.189611], [0.268135, 0.0, 1.896], [2.413365, 2.6815, 1.896], [1.206675, 1.474825, 3.981611], [3.888175, 1.206675, 3.602389], [1.474825, 4.156325, 3.981611], [4.156325, 3.888175, 3.602389], [-0.268135, 0.0, 5.688], [2.949635, 2.6815, 5.688], [0.0, 0.0, 0.0], [2.6815, 2.6815, 0.0], [0.0, 0.0, 3.792], [2.6815, 2.6815, 3.792], [2.6815, 0.0, 1.896], [0.0, 2.6815, 1.896], [2.6815, 0.0, 5.688], [0.0, 2.6815, 5.688]]}, "structure_after_relaxing_A": {"symbols": ["O", "O", "O", "O", "O", "O", "O", "O", "O", "O", "O", "O", "Al", "Al", "Al", "Al", "La", "La", "La", "La"], "cell": [[5.363, 0.0, 0.0], [0.0, 5.363, 0.0], [0.0, 0.0, 7.57505]], "positions": [[1.338779, 1.342792, 7.438268], [4.020279, 1.338708, 0.136782], [1.342721, 4.024292, 7.438268], [4.024221, 4.020208, 0.136782], [0.189403, 0.000193, 1.893763], [2.492097, 2.681693, 1.893763], [1.338779, 1.342792, 3.924307], [4.020279, 1.338708, 3.650743], [1.342721, 4.024292, 3.924307], [4.024221, 4.020208, 3.650743], [5.173597, -0.000193, 5.681288], [2.870903, 2.681307, 5.681288], [0.0, -0.0, 0.0], [2.6815, 2.6815, 0.0], [0.0, -0.0, 3.787525], [2.6815, 2.6815, 3.787525], [2.685952, -0.001027, 1.893763], [-0.004452, 2.680473, 1.893763], [2.677048, 0.001027, 5.681288], [0.004452, 2.682527, 5.681288]]}}, {"material": "La₀.₅Y₀.₅AlO₃", "is_an_ordered_model_of_an_alloy": true, "strains_along_the_cell_vectors_in_the_plane_percent": [1.15, 1.15], "principal_strains_in_the_plane_percent": [1.15, 1.15], "strain_along_the_growth_percent": -0.81, "mean_bonds_A": {"Al–O": 1.915}, "mean_B_O_B_angles_degrees": {"in the plane": 160.6, "across the plane": 157.3}, "electronic_permittivity_r2scan": 4.13, "share_of_exact_exchange": 0.242, "orbitals_of_the_edges_r2scan": {"valence": {"O 2p": 0.938, "La 5p": 0.012, "La 5d": 0.036, "Y 4d": 0.007}, "conduction": {"O 2s": 0.045, "O 2p": 0.08, "La 5d": 0.453, "La 4f": 0.045, "Y 4d": 0.375}}, "gap_eV": {"r²SCAN": 4.917, "HSE06": 5.933, "dielectric-dependent hybrid": 6.615, "that hybrid with spin–orbit coupling": 6.616}, "structure_before_relaxing_A": {"symbols": ["O", "O", "O", "O", "O", "O", "O", "O", "O", "O", "O", "O", "Al", "Al", "Al", "Al", "La", "Y", "La", "Y"], "cell": [[5.363, 0.0, 0.0], [0.0, 5.363, 0.0], [0.0, 0.0, 7.445719]], "positions": [[1.206675, 1.474825, -0.186172], [3.888175, 1.206675, 0.186172], [1.474825, 4.156325, -0.186172], [4.156325, 3.888175, 0.186172], [0.268109, 0.0, 1.86143], [2.413391, 2.6815, 1.86143], [1.206675, 1.474825, 3.909032], [3.888175, 1.206675, 3.536688], [1.474825, 4.156325, 3.909032], [4.156325, 3.888175, 3.536688], [-0.268109, 0.0, 5.58429], [2.949609, 2.6815, 5.58429], [0.0, 0.0, 0.0], [2.6815, 2.6815, 0.0], [0.0, 0.0, 3.72286], [2.6815, 2.6815, 3.72286], [2.6815, 0.0, 1.86143], [0.0, 2.6815, 1.86143], [2.6815, 0.0, 5.58429], [0.0, 2.6815, 5.58429]]}, "structure_after_relaxing_A": {"symbols": ["O", "O", "O", "O", "O", "O", "O", "O", "O", "O", "O", "O", "Al", "Al", "Al", "Al", "La", "Y", "La", "Y"], "cell": [[5.363, 0.0, 0.0], [0.0, 5.363, 0.0], [0.0, 0.0, 7.436008]], "positions": [[1.177272, 1.507868, 7.133766], [3.912908, 1.229904, 0.214473], [1.450092, 4.133096, 7.221535], [4.185728, 3.855132, 0.302242], [0.302079, 0.156965, 1.859002], [2.276914, 2.651454, 1.859002], [1.177272, 1.507868, 4.020246], [3.912908, 1.229904, 3.503531], [1.450092, 4.133096, 3.932477], [4.185728, 3.855132, 3.415762], [5.060921, -0.156965, 5.577006], [3.086086, 2.711546, 5.577006], [0.0, 0.0, -0.0], [2.6815, 2.6815, -0.0], [0.0, 0.0, 3.718004], [2.6815, 2.6815, 3.718004], [2.707472, -0.108952, 1.859002], [-0.023372, 2.50287, 1.859002], [2.655528, 0.108952, 5.577006], [0.023372, 2.86013, 5.577006]]}}], "superlattice": {"thicknesses_A": {"La₀.₅Y₀.₅AlO₃": 20.4, "LaAlO₃": 24.6}, "atoms_held": [1, 3, 6, 8, 11, 14, 17, 20, 23, 26, 29, 31, 34, 36, 39, 42, 45, 48, 51, 53, 56, 59, 63, 66, 70, 73, 76, 79, 82, 85, 89, 92, 95, 98, 102, 105, 108, 111, 115, 118], "structure_before_relaxing_A": {"symbols": ["O", "O", "O", "O", "O", "O", "O", "O", "O", "O", "O", "O", "O", "O", "O", "O", "O", "O", "O", "O", "O", "O", "O", "O", "O", "O", "O", "O", "O", "O", "O", "O", "O", "Al", "Al", "Al", "Al", "Al", "Al", "Al", "Al", "Al", "Al", "Al", "La", "La", "La", "Y", "Y", "Y", "La", "La", "Y", "Y", "Y", "O", "O", "O", "O", "O", "O", "O", "O", "O", "O", "O", "O", "O", "O", "O", "O", "O", "O", "O", "O", "O", "O", "O", "O", "O", "O", "O", "O", "O", "O", "O", "O", "O", "O", "O", "O", "O", "O", "O", "Al", "Al", "Al", "Al", "Al", "Al", "Al", "Al", "Al", "Al", "Al", "Al", "Al", "La", "La", "La", "La", "La", "La", "La", "La", "La", "La", "La", "La", "La"], "cell": [[5.363, 0.0, 0.0], [0.0, 5.363, 0.0], [0.0, 0.0, 45.067934]], "positions": [[1.177272, 1.507868, 44.765692], [1.177272, 1.507868, 7.133766], [1.177272, 1.507868, 14.569774], [3.912908, 1.229904, 7.650481], [3.912908, 1.229904, 15.086489], [1.450092, 4.133096, 44.853462], [1.450092, 4.133096, 7.221535], [1.450092, 4.133096, 14.657543], [4.185728, 3.855132, 7.73825], [4.185728, 3.855132, 15.174258], [0.302079, 0.156965, 1.859002], [0.302079, 0.156965, 9.29501], [0.302079, 0.156965, 16.731018], [2.276914, 2.651454, 1.859002], [2.276914, 2.651454, 9.29501], [2.276914, 2.651454, 16.731018], [1.177272, 1.507868, 4.020246], [1.177272, 1.507868, 11.456254], [1.177272, 1.507868, 18.892262], [3.912908, 1.229904, 3.503531], [3.912908, 1.229904, 10.939539], [3.912908, 1.229904, 18.375547], [1.450092, 4.133096, 3.932477], [1.450092, 4.133096, 11.368485], [1.450092, 4.133096, 18.804493], [4.185728, 3.855132, 3.415762], [4.185728, 3.855132, 10.85177], [4.185728, 3.855132, 18.287778], [5.060921, 5.206035, 5.577006], [5.060921, 5.206035, 13.013014], [3.086086, 2.711546, 5.577006], [3.086086, 2.711546, 13.013014], [3.086086, 2.711546, 20.449022], [0.0, 0.0, 0.0], [0.0, 0.0, 7.436008], [0.0, 0.0, 14.872016], [2.6815, 2.6815, 7.436008], [2.6815, 2.6815, 14.872016], [0.0, 0.0, 3.718004], [0.0, 0.0, 11.154012], [0.0, 0.0, 18.59002], [2.6815, 2.6815, 3.718004], [2.6815, 2.6815, 11.154012], [2.6815, 2.6815, 18.59002], [2.707472, 5.254048, 1.859002], [2.707472, 5.254048, 9.29501], [2.707472, 5.254048, 16.731018], [5.339628, 2.50287, 1.859002], [5.339628, 2.50287, 9.29501], [5.339628, 2.50287, 16.731018], [2.655528, 0.108952, 5.577006], [2.655528, 0.108952, 13.013014], [0.023372, 2.86013, 5.577006], [0.023372, 2.86013, 13.013014], [0.023372, 2.86013, 20.449022], [1.338779, 1.342792, 22.206002], [1.338779, 1.342792, 29.781052], [1.338779, 1.342792, 37.356102], [4.020279, 1.338708, 22.479566], [4.020279, 1.338708, 30.054616], [4.020279, 1.338708, 37.629666], [4.020279, 1.338708, 0.136782], [1.342721, 4.024292, 22.206002], [1.342721, 4.024292, 29.781052], [1.342721, 4.024292, 37.356102], [4.024221, 4.020208, 22.479566], [4.024221, 4.020208, 30.054616], [4.024221, 4.020208, 37.629666], [4.024221, 4.020208, 0.136782], [0.189403, 0.000193, 24.236547], [0.189403, 0.000193, 31.811597], [0.189403, 0.000193, 39.386647], [2.492097, 2.681693, 24.236547], [2.492097, 2.681693, 31.811597], [2.492097, 2.681693, 39.386647], [1.338779, 1.342792, 26.267091], [1.338779, 1.342792, 33.842141], [1.338779, 1.342792, 41.417191], [4.020279, 1.338708, 25.993527], [4.020279, 1.338708, 33.568577], [4.020279, 1.338708, 41.143627], [1.342721, 4.024292, 26.267091], [1.342721, 4.024292, 33.842141], [1.342721, 4.024292, 41.417191], [4.024221, 4.020208, 25.993527], [4.024221, 4.020208, 33.568577], [4.024221, 4.020208, 41.143627], [5.173597, 5.362807, 20.449022], [5.173597, 5.362807, 28.024072], [5.173597, 5.362807, 35.599122], [5.173597, 5.362807, 43.174172], [2.870903, 2.681307, 28.024072], [2.870903, 2.681307, 35.599122], [2.870903, 2.681307, 43.174172], [0.0, 0.0, 22.342784], [0.0, 0.0, 29.917834], [0.0, 0.0, 37.492884], [2.6815, 2.6815, 22.342784], [2.6815, 2.6815, 29.917834], [2.6815, 2.6815, 37.492884], [2.6815, 2.6815, -0.0], [0.0, 0.0, 26.130309], [0.0, 0.0, 33.705359], [0.0, 0.0, 41.280409], [2.6815, 2.6815, 26.130309], [2.6815, 2.6815, 33.705359], [2.6815, 2.6815, 41.280409], [2.685952, 5.361973, 24.236547], [2.685952, 5.361973, 31.811597], [2.685952, 5.361973, 39.386647], [5.358548, 2.680473, 24.236547], [5.358548, 2.680473, 31.811597], [5.358548, 2.680473, 39.386647], [2.677048, 0.001027, 20.449022], [2.677048, 0.001027, 28.024072], [2.677048, 0.001027, 35.599122], [2.677048, 0.001027, 43.174172], [0.004452, 2.682527, 28.024072], [0.004452, 2.682527, 35.599122], [0.004452, 2.682527, 43.174172]]}, "structure_after_relaxing_A": {"symbols": ["O", "O", "O", "O", "O", "O", "O", "O", "O", "O", "O", "O", "O", "O", "O", "O", "O", "O", "O", "O", "O", "O", "O", "O", "O", "O", "O", "O", "O", "O", "O", "O", "O", "Al", "Al", "Al", "Al", "Al", "Al", "Al", "Al", "Al", "Al", "Al", "La", "La", "La", "Y", "Y", "Y", "La", "La", "Y", "Y", "Y", "O", "O", "O", "O", "O", "O", "O", "O", "O", "O", "O", "O", "O", "O", "O", "O", "O", "O", "O", "O", "O", "O", "O", "O", "O", "O", "O", "O", "O", "O", "O", "O", "O", "O", "O", "O", "O", "O", "O", "Al", "Al", "Al", "Al", "Al", "Al", "Al", "Al", "Al", "Al", "Al", "Al", "Al", "La", "La", "La", "La", "La", "La", "La", "La", "La", "La", "La", "La", "La"], "cell": [[5.363, 0.0, 0.0], [0.0, 5.363, 0.0], [0.0, 0.0, 45.067934]], "positions": [[1.290509, 1.388948, 44.8539], [1.177272, 1.507868, 7.133766], [1.175335, 1.510538, 14.57234], [3.912908, 1.229904, 7.650481], [3.910582, 1.228305, 15.089477], [1.431047, 4.086679, 44.892465], [1.450092, 4.133096, 7.221535], [1.451865, 4.135621, 14.66127], [4.185728, 3.855132, 7.73825], [4.187341, 3.854335, 15.178212], [0.281681, 0.138794, 1.873312], [0.302079, 0.156965, 9.29501], [0.300282, 0.160915, 16.737241], [2.299627, 2.645946, 1.870917], [2.276914, 2.651454, 9.29501], [2.279161, 2.654487, 16.736957], [1.16, 1.523566, 4.013145], [1.177272, 1.507868, 11.456254], [1.164331, 1.525959, 18.897564], [3.899515, 1.215332, 3.508818], [3.912908, 1.229904, 10.939539], [3.899142, 1.218997, 18.392617], [1.463917, 4.145753, 3.925317], [1.450092, 4.133096, 11.368485], [1.465724, 4.150978, 18.81107], [4.19841, 3.83931, 3.42161], [4.185728, 3.855132, 10.85177], [4.203663, 3.840808, 18.304875], [5.062923, 5.204162, 5.577758], [5.060921, 5.206035, 13.013014], [3.083949, 2.710335, 5.578319], [3.086086, 2.711546, 13.013014], [3.064191, 2.717846, 20.452372], [0.023754, -0.026263, 0.008591], [0.0, 0.0, 7.436008], [-0.000146, 0.000137, 14.874899], [2.6815, 2.6815, 7.436008], [2.681737, 2.681099, 14.874935], [-0.00384, -0.006031, 3.720316], [0.0, 0.0, 11.154012], [0.005235, 0.007172, 18.598904], [2.687035, 2.684627, 3.720238], [2.6815, 2.6815, 11.154012], [2.676875, 2.678618, 18.598658], [2.704991, 5.26833, 1.830906], [2.707472, 5.254048, 9.29501], [2.709566, 5.24925, 16.741966], [5.351873, 2.500543, 1.882278], [5.339628, 2.50287, 9.29501], [5.34004, 2.49939, 16.733632], [2.653822, 0.11185, 5.573415], [2.655528, 0.108952, 13.013014], [0.021936, 2.861849, 5.581639], [0.023372, 2.86013, 13.013014], [0.01181, 2.862669, 20.440238], [1.206683, 1.481091, 22.061393], [1.338779, 1.342792, 29.781052], [1.328522, 1.352603, 37.346794], [3.922337, 1.269024, 22.505086], [4.020279, 1.338708, 30.054616], [4.010363, 1.327903, 37.627865], [3.989329, 1.281977, 0.179663], [1.38381, 4.093585, 22.147687], [1.342721, 4.024292, 29.781052], [1.353654, 4.034424, 37.358121], [4.082358, 3.966682, 22.539805], [4.024221, 4.020208, 30.054616], [4.034485, 4.009228, 37.636338], [4.146368, 3.894006, 0.262652], [0.231856, 0.046549, 24.213185], [0.189403, 0.000193, 31.811597], [0.199514, 0.011407, 39.387804], [2.448998, 2.666862, 24.216535], [2.492097, 2.681693, 31.811597], [2.481466, 2.66491, 39.388182], [1.366548, 1.317934, 26.289294], [1.338779, 1.342792, 33.842141], [1.36274, 1.314078, 41.444557], [4.043812, 1.364476, 25.982778], [4.020279, 1.338708, 33.568577], [4.046264, 1.362003, 41.143912], [1.318528, 4.003085, 26.260755], [1.342721, 4.024292, 33.842141], [1.316925, 3.996356, 41.418759], [4.002197, 4.04665, 25.961243], [4.024221, 4.020208, 33.568577], [3.994373, 4.046952, 41.111092], [5.081298, 5.226758, 20.449767], [5.165662, 5.35719, 28.018743], [5.173597, 5.362807, 35.599122], [5.130258, 5.319, 43.18465], [2.878916, 2.693182, 28.018278], [2.870903, 2.681307, 35.599122], [2.91397, 2.701171, 43.18129], [-0.023302, 0.02614, 22.317891], [0.0, 0.0, 29.917834], [0.001464, 0.001174, 37.492953], [2.686665, 2.706219, 22.31484], [2.6815, 2.6815, 29.917834], [2.680115, 2.679353, 37.492935], [2.676687, 2.656482, 0.011349], [0.006511, 0.005736, 26.120863], [0.0, 0.0, 33.705359], [-0.006071, -0.006229, 41.282104], [2.675658, 2.678594, 26.120282], [2.6815, 2.6815, 33.705359], [2.687235, 2.681727, 41.282754], [2.692504, 5.352899, 24.25192], [2.685952, 5.361973, 31.811597], [2.686154, 5.363606, 39.380304], [5.352982, 2.676291, 24.208374], [5.358548, 2.680473, 31.811597], [5.358291, 2.680396, 39.38871], [2.657861, 0.095643, 20.491488], [2.677249, -0.004177, 28.026022], [2.677048, 0.001027, 35.599122], [2.671458, 0.002538, 43.147331], [0.004849, 2.67993, 28.018169], [0.004452, 2.682527, 35.599122], [0.009609, 2.680749, 43.190978]]}}, "run_times": ["r²SCAN relaxation of a strained layer in the DFT code, 4 runs (20 atoms): 16 to 65 s each on 16 vCPUs (AMD EPYC, Intel Xeon).", "r²SCAN bands and permittivity of a strained layer in the DFT code, 2 runs (20 atoms): 43 to 68 s each on 16 vCPUs (AMD EPYC).", "r²SCAN, HSE06, dielectric-dependent hybrid and spin–orbit levels of a strained layer in the DFT code, 2 runs (20 atoms): 105 to 111 s each on 16 vCPUs (AMD EPYC).", "r²SCAN relaxation of the superlattice (120 atoms): 333 s on 16 vCPUs (Intel Xeon)."]}